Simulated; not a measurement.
{"formula": "NiFeCrO4", "space_group": "P4_122", "property": "magnetic ordering temperature, exchange couplings and magnons", "method": {"name": "r²SCAN linear response, with a classical Monte Carlo", "program": "The DFT code and UppASD 6.0.2"}, "notes": ["The spins are turned slightly, with all the electrons free to relax, and the energy is mapped on E = −Σ J e·e over pairs of unit vectors, so a positive J favours parallel spins.", "The response leaves out the U with which the crystal was relaxed.", "The Curie–Weiss temperature is much rougher than an ordering temperature, and can have the wrong sign where couplings compete.", "A coupling's neighbours are the number of such pairs that an atom of its first site has, on average.", "The remaining notes are on the crystal's structure and ground state.", "In our tests on oxides, the gap in r²SCAN with a U missed measured ones by 0.5 eV on average, and was about as often too wide as too narrow.", "r²SCAN+U can choose the wrong magnetic order, or give one to a crystal that really has none."], "values": {"curie_temperature_K": 480, "mean_field_temperature_K": 628, "curie_weiss_temperature_K": -606, "model_keeps_the_order": true, "magnon_bandwidth_meV": 147, "mean_spins_with_what_they_induce_μB": {"Ni": 1.85, "Fe": 4.63, "Cr": 2.78}, "chief_couplings": [{"pair": "Ni–Ni", "distance_Å": 2.92, "neighbours": 2, "spins": "parallel", "J_meV": 2.3}, {"pair": "Ni–Cr", "distance_Å": 2.94, "neighbours": 4, "spins": "parallel", "J_meV": 0.8}, {"pair": "Cr–Cr", "distance_Å": 2.96, "neighbours": 2, "spins": "parallel", "J_meV": -4.3}, {"pair": "Fe–Cr", "distance_Å": 3.44, "neighbours": 6, "spins": "opposed", "J_meV": {"from": -20.4, "to": -15.3}}, {"pair": "Ni–Fe", "distance_Å": 3.45, "neighbours": 6, "spins": "opposed", "J_meV": -20.7}, {"pair": "Fe–Fe", "distance_Å": 3.58, "neighbours": 2, "spins": "parallel", "J_meV": -1.5}, {"pair": "Fe–Fe", "distance_Å": 3.61, "neighbours": 2, "spins": "parallel", "J_meV": -1.2}]}, "measured": ["Measured on FeNiCrO4 (inverse spinel, Fd-3m): Curie temperature 598 K.", "Measured on FeNiCrO4 (inverse spinel, Fd-3m): Curie temperature 325 °C.", "Measured on NiFeCrO4 (spinel, Fd-3m): Curie temperature 598 K (sample very weakly magnetic at room temperature)."], "structure": {"cell": {"a": 5.879, "c": 8.306}, "sites": [["Ni", "4a", 0, 0.2473, 0], ["Fe", "4c", 0.2515, 0.2515, 0.375], ["Cr", "4b", 0.5, 0.2465, 0], ["O", "8d", 0.0146, 0.2582, 0.7522], ["O", "8d", 0.2585, 0.4859, 0.9886]], "relaxed_in": "r²SCAN+U (U = 2.4 eV on Ni, 2.5 eV on Fe and 1 eV on Cr)", "starting_structure": "a calculated one from the Open Quantum Materials Database"}, "ground_state": {"method": "r²SCAN+U", "program": "dft", "energy_above_hull_meV_per_atom": 0, "magnetic_order": "ferrimagnetic"}, "notes_on_the_results": {"notes": ["In this calculation it is an insulator.", "All of one atom's couplings add up to: Ni +129, Fe +226, Cr +107 meV. In such a sum each counts as positive where it favours this order. The model fades them out between 7 and 14 Å, and each sum is of the faded ones, though the chief couplings are given whole. In the model, parallel spins lie 155 meV per spin above this order, with the structure held.", "In the model this order is stable against every small turn, so no spiral, canting or other order lies lower.", "The magnons are from linear spin-wave theory without anisotropy, and long waves travel at 31 km/s.", "The response is on a k-mesh of 64 points, with a smearing of 0.05 eV.", "With the same couplings, quantum spins that all had one S would have mean-field and Curie–Weiss temperatures (S + 1)/S times as large as these classical ones. But the model's moments differ in size, and if the real spins do too, no such factor holds.", "For Cr, Mn, Fe and Ni, r²SCAN's couplings are usually too strong (judging by Alaei et al., arXiv:2504.15764). Classical spins order too low, which partly hides that in the temperature."]}, "run_times": {"this_property": ["r²SCAN single point (28 atoms, 64 k-points, spin-polarised, light settings): 31 s on 4 vCPUs (AMD EPYC).", "r²SCAN single point with exchange couplings (28 atoms, 64 k-points, spin-polarised): 17 min on 16 vCPUs (Intel Xeon).", "UppASD, classical Heisenberg Monte Carlo temperature scan with the model's ground state and spin waves (12 spins and 2,868 couplings per cell, supercells of some thousands of spins): 2.9 min on 2 vCPUs (AMD EPYC).", "Together these used 4.8 vCPU-hours."]}}